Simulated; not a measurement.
{"step": "HCHO* → HCO* + H*", "face": "γ-TiAl(110)", "about": "Part of a network of reactions for the thermal atomic layer deposition of TiAl on itself. The slab was cut from the crystal at rev-vdW-DF2's lattice (a = 2.808, c = 4.064 Å), and is 8.4 Å thick, with its lowest 57% of atoms held and Al outermost. Its indices are those of the usual four-atom cell, whose a is √2 times that one. In rev-vdW-DF2 it had the lowest surface energy, by only 1 to 3%, of 8 endings of 5 low-index faces that aren't polar, each in its smallest cell, at chemical potentials midway between those of the film's equilibria with its two neighbouring solids. In rev-vdW-DF2's tests of this slab with Cl, CO and an adatom, a finer k-mesh than the energies' moved an energy of adsorption by up to 0.02 eV (1.3%), a wider cell (where the site was the same) by 0.02 eV (1.4%), and more held layers by 0.09 eV (6.0%), where the percentages are of those energies' mean size. The film is taken to be this form of the crystal, though it may grow in another, or be amorphous. The clean slab has no moment in rev-vdW-DF2, but r²SCAN+rVV10 has a magnetic state that is 5 meV an atom lower, which isn't used.", "method": "Plane-wave PAW DFT in our DFT code. rev-vdW-DF2 made the structures and vibrations, from starts that learned potentials proposed, and r²SCAN+rVV10, optB88-vdW and RPBE are single points on those structures. optB88-vdW is close kin to rev-vdW-DF2, so their agreement shows little, and RPBE has no dispersion, so it binds large fragments too weakly. A star marks what is adsorbed. Each fragment is alone in its cell on a clean face, where a film that grows is crowded and rough. Energies are electronic, with no zero-point energy unless they say so. The slab is Al48Ti36, with its lowest 48 atoms held, in a cell of 1.37 nm² by 25 Å, with a dipole correction. Its k-mesh is 2×2 shifted for structures and 3×3 for energies, which are extrapolated from a Gaussian smearing of 0.2 eV. Each energy had a search for lower electronic states. rev-vdW-DF2's also tested for a magnet, and the other methods have spin only where it found one. Wavenumbers are with the slab held still, so by the reduced mass the stretch of a bond to one of its atoms is too low, by up to about half where that atom is much the lighter. Reactants and products are each at their lowest found, and apart, from runs that aren't among those timed here. Free molecules and solids were relaxed in rev-vdW-DF2 too, in cells and meshes of their own, and each method has one cutoff for them and the slab. Atoms count as bonded within 1.22 times the sum of their covalent radii plus 0.1 Å, and hollows of different stacking aren't told apart.", "search": "The learned potential PET-MAD began 18 scans and 40 guesses with the bonds half made, and refined the lowest, which it also tried at 24 other places. Another learned potential climbed from 32 copies of the lowest tops. DFT tried 1 of the lowest paths, and a lower one may exist. Moves between sites and conformers are taken to be faster than the step. One calculator jumped between all these structures, which is the likely cause of any warning on its trajectory's energy.", "known_errors": ["Against 15 barriers of small molecules on Ru, Rh, Ir and NiAl, derived from measurements (three are those of functionals that match molecular beams, one of them RPBE), the mean absolute error was 0.41 eV (46% of the mean size) in rev-vdW-DF2, 0.50 (55%) in r²SCAN+rVV10, 0.35 (39%) in optB88-vdW and 0.16 (18%) in RPBE. On average rev-vdW-DF2 put the 7 from the gas 0.56 eV (77%) too low, the 5 splittings on the surface 0.29 eV (31%) too low and the 3 recombinations 0.28 eV (22%) too high. In rev-vdW-DF2, 29 differences between them of over 0.2 eV (0.87 on average) were 58% off, and 86% had the right sign. So rev-vdW-DF2 missed our pass mark (0.2 eV and 25%, with differences under 50% off and 85% right in sign). RPBE met it. Trends between faces are barely tested. No measured case had a halogen, a precursor or a large ligand, or was on Mo or a silicide.", "A random 162 steps were searched again on PET-MAD alone, about three times as hard and from another seed. In rev-vdW-DF2 its top was over 0.1 eV lower (about 14% of a typical barrier) in 24, and that much higher in 11. Only 10 of the lower ones were converged saddles that lead to the products, and those were at most 0.5 eV lower.", "As a test of the program alone, VASP made r²SCAN+rVV10 single points on the same structures for 1099 steps of smaller fragments without spin. Its barriers differed from our DFT code's by a mean 0.004 eV (0.6% of their mean size), and by at most 0.03."], "outcome": "The top is a saddle that was converged on DFT's forces, with a negative curvature along its mode. DFT relaxations from its two sides gave the structures before and after it. Those could stop at 0.05 eV/Å, so either may be a shelf and no true minimum.", "top_above_the_reactants_eV": {"rev-vdW-DF2": 0.77, "r²SCAN+rVV10": 0.81, "optB88-vdW": 0.87, "RPBE": 0.91, "range": "0.14 eV, 17% of their mean size (0.10 eV without RPBE)"}, "top_above_the_free_molecule_eV": {"rev-vdW-DF2": -1.38, "r²SCAN+rVV10": -1.46, "optB88-vdW": -1.38, "RPBE": -0.33, "range": "1.13 eV, 99% of their mean size (0.08 eV without RPBE)", "signs": "agree"}, "reaction_energy_eV": {"rev-vdW-DF2": -0.01, "r²SCAN+rVV10": -0.01, "optB88-vdW": 0.04, "RPBE": 0.15, "range": "0.16 eV, of values near zero (0.05 eV without RPBE)", "signs": "too near zero to tell"}, "rates": {"about": "By transition-state theory, at kT/h over the highest in free energy of the top and the two sides, with no tunnelling, diffusion or count of equivalent paths. Where two fragments meet, a constant is per site, and is to be multiplied by both coverages. The adsorbate's atoms vibrate harmonically on a rigid slab, with imaginary modes and those under 50 cm⁻¹ raised to that, which understates the entropy of what is loosely bound.", "°C": [200, 300, 400], "forward": {"rev-vdW-DF2_zero_point_change_to_the_top_eV": -0.18, "rev-vdW-DF2_prefactor_over_the_top_at_300_°C_per_s": "8.8e+12", "log10_rate_constant_per_s": {"rev-vdW-DF2": [6.5, 7.7, 8.5], "r²SCAN+rVV10": [6.1, 7.4, 8.3], "optB88-vdW": [5.5, 6.9, 7.8], "RPBE": [5.1, 6.5, 7.5], "range": [1.4, 1.2, 1.0], "range_without_RPBE": [1.0, 0.8, 0.7]}}, "backward": {"rev-vdW-DF2_zero_point_change_to_the_top_eV": -0.04, "rev-vdW-DF2_prefactor_over_the_top_at_300_°C_per_s": "1.1e+13", "log10_rate_constant_per_s": {"rev-vdW-DF2": [5.0, 6.5, 7.5], "r²SCAN+rVV10": [4.6, 6.2, 7.2], "optB88-vdW": [4.5, 6.1, 7.2], "RPBE": [5.3, 6.7, 7.7], "range": [0.8, 0.6, 0.5], "range_without_RPBE": [0.5, 0.4, 0.3]}}, "from_the_gas": {"about": "Of an ideal gas that is trapped at every collision, and then either leaves or takes this step, on 15 sites a nm².", "collisions_per_site_and_s_at_10_Pa": [15000.0, 13000.0, 12000.0], "log10_chance_per_collision": {"rev-vdW-DF2": [0.0, 0.0, 0.0], "r²SCAN+rVV10": [0.0, 0.0, 0.0], "optB88-vdW": [0.0, 0.0, 0.0], "RPBE": [-0.4, -0.9, -1.3], "range": [0.4, 0.9, 1.3], "range_without_RPBE": [0.0, 0.0, 0.0]}}}, "in_rev-vdW-DF2": {"apart": {"HCHO*": "C to 1 Al; O to 1 Al and 2 Ti", "HCO*": "C to 1 Al and 1 Ti; O to 1 Al and 2 Ti", "H*": "H to 1 Al and 2 Ti"}, "along_the_path": {"before": {"eV_against_the_top_on_the_structures_mesh": -0.8, "parting_C1–H2_Å": 1.1, "bonded": "C to 1 Al; O to 1 Al and 2 Ti"}, "top": {"eV_against_the_top_on_the_structures_mesh": 0.0, "parting_C1–H2_Å": 1.55, "bonded": "C to 1 Al and 1 Ti; H to 1 Ti; O to 1 Al and 2 Ti"}, "after": {"eV_against_the_top_on_the_structures_mesh": -0.63, "parting_C1–H2_Å": 2.44, "bonded": "C to 1 Al and 1 Ti; H to 1 Al and 2 Ti; O to 1 Al and 2 Ti"}}, "at_the_top": {"bonds_to_the_slab_Å": {"C1–Al(s)": [2.04], "C1–Ti(s)": [2.2], "H2–Ti(s)": [1.83], "O4–Al(s)": [1.9], "O4–Ti(s)": [2.09, 2.21]}, "own_bonds_Å": {"C1–H3": 1.1, "C1–O4": 1.42}, "bader_charge_e": -2.0, "bader_charges_e": {"C1": -0.37, "H2": -0.31, "H3": 0.04, "O4": -1.37}, "work_function_eV": {"clean": 4.29, "with_it": 4.08}, "d_band_centre_of_the_bonded_atoms_when_clean_eV": 1.13, "largest_move_of_a_slab_atom_Å": 0.42, "wavenumbers_cm-1": "1039i 272 304 318 415 463 518 898 923 1203 1535 2954", "structure_Å": "C1 0.00 0.00 0.80; H2 0.27 1.47 0.41; H3 0.22 0.29 1.84; O4 1.03 -0.83 0.28; Ti(s) 0.47 0.68 -1.23; Al(s) -1.84 -0.63 0.18; Ti(s) 0.56 -2.11 -1.31; Al(s) 2.92 -0.70 0.18"}}, "notes": ["No barrier was sought between the gas and its adsorbed state."], "run_times": ["a search for a fragment's poses with the learned potential PET-MAD (88 atoms): 173 s on 16 vCPUs (AMD EPYC).", "a search for a step's saddles with the learned potential PET-MAD (88 atoms): 843 s on 16 vCPUs (AMD EPYC).", "rev-vdW-DF2 search for a saddle and its ends in our DFT code, with the learned potential PET-MAD choosing the steps (88 atoms): 1,228 s on 16 vCPUs (Intel Xeon).", "rev-vdW-DF2 relaxation of a slab in our DFT code (84 atoms): 24 s on 16 vCPUs (AMD EPYC).", "rev-vdW-DF2 single point on a slab in our DFT code, with a search for lower electronic states, 3 runs (84 to 88 atoms): 22 to 345 s each on 16 vCPUs (AMD EPYC).", "r²SCAN+rVV10 single point on a slab in our DFT code, with a search for lower electronic states, 2 runs (84 to 88 atoms): 85 to 720 s each on 16 vCPUs (AMD EPYC, Intel Xeon).", "optB88-vdW single point on a slab in our DFT code, with a search for lower electronic states, 2 runs (84 to 88 atoms): 35 to 118 s each on 16 vCPUs (AMD EPYC, Intel Xeon).", "RPBE single point on a slab in our DFT code, with a search for lower electronic states, 2 runs (84 to 88 atoms): 26 to 69 s each on 16 vCPUs (AMD EPYC, Intel Xeon).", "searches for saddles and their ends with a learned potential, and not DFT (88 atoms): 6 s on one shared H100.", "rev-vdW-DF2 force constants of an adsorbate by finite differences in our DFT code (88 atoms): 438 s on 16 vCPUs (AMD EPYC)."]}